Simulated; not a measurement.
{"formula": "Al2TiI4Br4", "space_group": "C2/m", "property": "effective masses", "method": {"name": "r²SCAN+U+rVV10 without spin–orbit coupling or phonons, as the bare bands' conductivity masses, averaged over each edge's carriers at 300 K", "program": "The DFT code and BoltzTraP2 26.3.1"}, "notes": ["A carrier's mass is the harmonic mean over directions.", "The distance to the next band is the least at one k-point, among the states within 0.1 eV of the edge.", "The masses are averaged over magnetic domains.", "The moments are held in their order, which a real crystal may have lost at 300 K. Another order, even of nearly the same energy, can halve or double a heavy mass.", "Values are capped at 50 mₑ. A heavier mass is only rough, and the interpolation's noise can make it far too light.", "These masses can depend strongly on the U, and with the same U two codes differed by a quarter in one of our tests. Real carriers in such a crystal may hop as small polarons, which are left out.", "The remaining notes are on the crystal's structure and ground state.", "In our tests on five chlorides and bromides, the gap in r²SCAN with a U was up to 1.5 eV too narrow.", "r²SCAN+U+rVV10 can choose the wrong magnetic order, or give one to a crystal that really has none."], "caution": "Some of these results are doubtful; see the notes after them.", "structure": {"cell": {"a": 13.918, "b": 8.37, "c": 6.637, "beta": 96.73}, "sites": [["Al", "4i", 0.1799, 0, 0.6276], ["Ti", "2a", 0, 0, 0], ["I", "8j", 0.0943, 0.2394, 0.7681], ["Br", "4i", 0.1645, 0, 0.2713], ["Br", "4i", 0.3418, 0, 0.7243]], "relaxed_in": "r²SCAN+U+rVV10 (U = 1.4 eV on Ti)", "starting_structure": "a calculated one from the Open Quantum Materials Database"}, "values": {"electron_mass_mₑ": 31, "electron_masses_by_direction_mₑ": {"at 2° from the normal to the bc plane": 15, "along b": 42, "at 2° from c": "over 50"}, "electron_density_of_states_mass_mₑ": 11, "effective_density_of_conduction_states_at_300_K_per_cm3": 9.1e+20, "distance_to_the_next_conduction_band_of_its_spin_eV": 0.31, "hole_mass_mₑ": 21, "hole_masses_by_direction_mₑ": {"at 11° from a": 13, "at 11° from the normal to the ab plane": 31, "along b": 36}, "hole_density_of_states_mass_mₑ": 11, "effective_density_of_valence_states_at_300_K_per_cm3": 8.6e+20, "distance_to_the_next_valence_band_of_its_spin_eV": 0.08}, "ground_state": {"method": "r²SCAN+U+rVV10", "program": "dft", "energy_above_hull_meV_per_atom": 1, "magnetic_order": "antiferromagnetic"}, "notes_on_the_results": {"notes": ["Electrons: 15.4 mₑ at 2° from the normal to the bc plane, 41.5 along b and 140 at 2° from c, with a harmonic mean of 31.2. Their density-of-states mass, with all bands and valleys, is 11.0 mₑ. At the edge's own wavevector, the next band of its spin lies 0.31 eV higher. Among the states within 0.1 eV of the edge, that vertical distance is no smaller.", "The magnetic cell is twice as large as the crystal's primitive cell. That folds the bands, so the next band can be the same one, brought from another wavevector.", "The remaining notes are on the crystal's structure and ground state.", "The crystal's relaxation moved far from the starting structure."], "on_the_method": {"known_error": "We have no test on magnets or on bands as narrow as its electrons' and holes', whose masses depend strongly on the functional and the U, and whose real carriers often hop as small polarons."}}, "run_times": {"this_property": ["r²SCAN+U+rVV10 single point with band energies, 5 runs (22 atoms, 64 k-points, spin-polarised): from 37 s (bands at 42 k-points) to 5.0 min (bands at 320 k-points) on 16 vCPUs, summing to 13 min.", "BoltzTraP2, band interpolation and Boltzmann transport (22 atoms, 8 bands, 114 irreducible k-points): 3 s on 4 vCPUs (AMD EPYC).", "Together these used 3.4 vCPU-hours."]}}